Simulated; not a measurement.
{"formula": "KTlMo2O8", "space_group": "P-3m1", "property": "relaxed structure and formation energy", "method": {"name": "r²SCAN", "program": "our DFT code", "known_error": "On oxides and halides in our tests, it missed measured formation enthalpies by 0.07 eV per atom and volumes by 1% on average. Its competing phases and elements may have used any of our builds. Put on one zero, their energies agreed within 0.13 meV per atom in nine of ten, but about one magnetic run in fifty ended in another state."}, "notes": ["A learned potential took the relaxation's first steps, and DFT finished it. No distortion of lower symmetry was looked for, except any that an order of spins or orbitals brings, so the crystal may be unstable against one.", "The values with spin–orbit coupling rest on a further run, with no atom moved. All the others leave it out. In our tests on six compounds, our DFT code and VASP differed by 0.01 eV per atom on average in the coupling's effect on the formation energy.", "The hull is built from a list of measured and predicted phases of these elements, in the same method. Most of those were relaxed by a learned potential and then loosely by DFT, which in a few left the potential's cell as it was.", "In our tests the cohesive energies of 22 transition metals missed by 0.4 eV per atom on average, and a compound carries its elements' errors in proportion.", "Without spin–orbit coupling, which lowers free atoms of Tl, Pb, Bi and Po, the cohesive energy is too high.", "A label such as O1 counts that element's sites, in the structure's order.", "The formation energy is relative to bcc K, hcp Tl, bcc Mo and O₂ molecules.", "In a wide-gap oxide of Ti, V, Nb, Ta, Mo or W, the gap in r²SCAN is typically 0 to 15% below the measured edge of absorption, by our tests."], "caution": "Some of these results are doubtful; see the notes after them.", "values": {"formation_energy_eV_per_atom": -1.876, "energy_above_hull_meV_per_atom": 22, "cohesive_energy_eV_per_atom": 4.95, "band_gap_eV": 3.63, "gap_is_direct": true, "least_direct_gap_eV": 3.63, "density_g_per_cm3": 4.23, "volume_Å3_per_atom": 18.42, "magnetic_order": "none", "formation_energy_with_spin_orbit_eV_per_atom": -1.866, "band_gap_with_spin_orbit_eV": 3.65, "least_direct_gap_with_spin_orbit_eV": 3.65, "dimensions_of_bonding": 3, "is_polar": false, "nearest_neighbours_Å": {"Mo–O": 1.72, "Tl–O": 2.21, "K–O": 2.84}, "neighbours": {"K": "12 O (6 at 2.84 and 6 at 3.41 Å)", "Tl": "6 O at 2.21 Å [TlO₆ octahedron, angles 84 to 96°]", "Mo": "4 O (1 at 1.72 and 3 at 1.78 Å) [MoO₄ tetrahedron]", "O1": "1 Mo at 1.72 Å and 3 K at 3.41 Å", "O2": "1 Mo at 1.78 Å, 1 Tl at 2.21 Å (Mo–O–Tl 159°) and 1 K at 2.84 Å"}, "shortest_distances_of_other_pairs_Å": {"K–Tl": 3.66, "K–Mo": 3.81, "Tl–Mo": 3.93}, "lowest_mixture_of_other_formulas": [{"formula": "K2Mo4O13", "space_group": "Pbca", "share_of_atoms": 0.792, "formation_energy_eV_per_atom": -2.191, "structure_is_from": "the Materials Project"}, {"formula": "Tl2O3", "space_group": "Ia-3", "share_of_atoms": 0.208, "formation_energy_eV_per_atom": -0.783, "structure_is_from": "the Materials Project"}], "energy_above_that_mixture_meV_per_atom": 22}, "structure": {"cell": {"a": 5.906, "c": 7.318}, "sites": [["K", "1a", 0, 0, 0], ["Tl", "1b", 0, 0, 0.5], ["Mo", "2d", "1/3", "2/3", 0.2335], ["O", "2d", "1/3", "2/3", -0.0012], ["O", "6i", 0.1679, 0.8321, 0.309]], "relaxed_in": "r²SCAN", "before_relaxation": {"source": "a calculated one from the Alexandria database", "space_group": "P-3m1", "cell": {"a": 6.006, "c": 7.542}, "sites": [["K", "1a", 0, 0, 0], ["Tl", "1b", 0, 0, 0.5], ["Mo", "2d", "1/3", "2/3", 0.24], ["O", "2d", "1/3", "2/3", 0.0085], ["O", "6i", 0.1672, 0.8328, 0.3123]]}}, "notes_on_the_results": {"notes": ["Through its 6 O, Tl shares corners with 6 Mo. Through its 4 O, Mo shares corners with 3 Tl. That count leaves out K.", "Another structure of this formula, one built by analogy with a form of KLaMo₂O₈, in space group C2/c, lies 22 meV per atom below the crystal. That structure has a formation energy of −1.899 eV per atom and 13.2 Å³ per atom, and is listed with 24 atoms in its primitive cell. On its own mesh of k-points, that structure's gap is 2.2 eV in r²SCAN.", "No moments survive from a start with parallel spins.", "The band gap is direct, at M. The conduction bands are as low at L, to within 0.01 eV."]}, "run_times": {"relaxation_and_ground_state": ["The learned potential PET-MAD, first guess at the structure, which DFT may not use (12 atoms): 13 s on 4 vCPUs (AMD EPYC).", "Our DFT code, r²SCAN single point, 3 runs (12 atoms): from 7 s (36 k-points) to 17 s (4×4×4 k-mesh, spin-polarised) on 4 vCPUs (Intel Xeon), summing to 36 s.", "Our DFT code, r²SCAN relaxation (12 atoms, 4×4×4 k-mesh, 5 steps): 15 s on 4 vCPUs (Intel Xeon).", "Our DFT code, r²SCAN single point with band energies, 2 runs (12 atoms, 4×4×4 k-mesh): 12 s (bands at 17 k-points) and 15 s (bands at 39 k-points) on 4 vCPUs (Intel Xeon).", "Our DFT code, r²SCAN+SOC single point with band energies (12 atoms, 36 k-points, bands at 8 k-points): 7 s on 16 vCPUs (Intel Xeon).", "Together these used 7.9 vCPU-minutes."]}}